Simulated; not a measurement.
{"formula": "Ba3AlN3", "space_group": "P2_1/c", "property": "relaxed structure and formation energy", "method": {"name": "r²SCAN", "program": "dft", "known_error": "On compounds other than oxides and halides in our tests, it missed measured formation enthalpies by 0.06 eV per atom and volumes by 1.6% on average. Its competing phases and elements may have used any of our builds. Put on one zero, their energies agreed within 0.13 meV per atom in nine of ten, but about one magnetic run in fifty ended in another state."}, "notes": ["A learned potential took the relaxation's first steps, and DFT finished it. No distortion of lower symmetry was looked for, except any that an order of spins or orbitals brings, so the crystal may be unstable against one.", "The hull is built from a list of measured and predicted phases of these elements, in the same method. Most of those were relaxed by a learned potential and then loosely by DFT, which in a few left the potential's cell as it was.", "A label such as Ba1 counts that element's sites, in the structure's order.", "The formation energy is relative to bcc Ba, fcc Al and N₂ molecules.", "The gap in r²SCAN is typically 20 to 30% too narrow, by our tests."], "caution": "Some of these results are doubtful; see the notes after them.", "structure": {"cell": {"a": 7.757, "b": 6.687, "c": 10.675, "beta": 95.62}, "sites": [["Ba", "4e", 0.0371, 0.1402, 0.1577], ["Ba", "4e", 0.3438, 0.1808, 0.9387], ["Ba", "4e", 0.3694, 0.679, 0.7948], ["Al", "4e", 0.1467, 0.5828, 0.0656], ["N", "4e", 0.1025, 0.0507, 0.4052], ["N", "4e", 0.238, 0.6502, 0.5461], ["N", "4e", 0.2902, 0.054, 0.6976]], "relaxed_in": "r²SCAN", "before_relaxation": {"source": "a calculated one from the Alexandria database", "space_group": "P2_1/c", "cell": {"a": 7.895, "b": 6.786, "c": 10.794, "beta": 96.05}, "sites": [["Ba", "4e", 0.0365, 0.1452, 0.1585], ["Ba", "4e", 0.3394, 0.1788, 0.9389], ["Ba", "4e", 0.3701, 0.6778, 0.7936], ["Al", "4e", 0.1458, 0.5835, 0.0662], ["N", "4e", 0.102, 0.0487, 0.4059], ["N", "4e", 0.2345, 0.6492, 0.548], ["N", "4e", 0.2882, 0.0507, 0.6998]]}}, "values": {"formation_energy_eV_per_atom": -0.89, "energy_above_hull_meV_per_atom": 57, "cohesive_energy_eV_per_atom": 4.33, "band_gap_eV": 1.55, "gap_is_direct": false, "least_direct_gap_eV": 1.64, "density_g_per_cm3": 5.8, "volume_Å3_per_atom": 19.68, "magnetic_order": "none", "dimensions_of_bonding": 3, "is_polar": false, "nearest_neighbours_Å": {"Al–N": 1.93, "Ba–N": 2.59}, "neighbours": {"Ba1": "6 N at 2.71 to 3.36 Å and 2 Al at 3.24 and 3.26 Å [1 more N at 3.47 Å]", "Ba2": "5 N (3 at 2.59 to 2.70 and 2 at 3.24 to 3.34 Å)", "Ba3": "5 N (3 at 2.76, 1 at 2.92 and 1 at 3.17 Å)", "Al": "4 N (1 at 1.93, 2 at 1.94 and 1 at 2.00 Å) [AlN₄ tetrahedron, angles 90 to 119°]", "N1": "2 Al at 1.93 and 2.00 Å (90° apart) and 4 Ba at 2.59 to 3.00 Å", "N2": "1 Al at 1.94 Å and 6 Ba at 2.66 to 3.24 Å", "N3": "1 Al at 1.94 Å and 6 Ba (4 at 2.70 to 2.84 and 2 at 3.34 to 3.36 Å)"}, "shortest_distances_of_other_pairs_Å": {"Al–Al": 2.78, "Ba–Ba": 3.46}, "lowest_mixture_of_other_formulas": [{"formula": "Ba3Al2N4", "space_group": "Pnna", "share_of_atoms": 0.643, "formation_energy_eV_per_atom": -1.123, "structure_is_from": "the Materials Project"}, {"formula": "Ba12N7", "space_group": "P2/m", "share_of_atoms": 0.319, "formation_energy_eV_per_atom": -0.624, "structure_is_from": "our own calculations"}, {"formula": "BaN2", "space_group": "C2/c", "share_of_atoms": 0.038, "formation_energy_eV_per_atom": -0.68, "structure_is_from": "the Materials Project"}], "energy_above_that_mixture_meV_per_atom": 57}, "notes_on_the_results": {"notes": ["Through its 6 N, Ba1 shares a face with 1 Ba, edges with 7 Ba and 3 Al, and corners with 9 Ba (Ba–N–Ba 116 to 155°) and 2 Al. Through its 5 N, Ba2 shares edges with 7 Ba and 1 Al, and corners with 9 Ba (Ba–N–Ba 84 to 155°) and 4 Al. Through its 5 N, Ba3 shares a face with 1 Ba, edges with 4 Ba and 2 Al, and corners with 12 Ba (Ba–N–Ba 84 to 154°) and 2 Al. Through its 4 N, Al shares edges with 6 Ba and 1 Al, and corners with 8 Ba.", "Learned potentials relaxed some other structures of this formula and put them higher, and DFT didn't calculate them, so one may still be lower. The nearest is in space group P6_3/m, and is estimated to lie about 20 meV per atom higher.", "The relaxed crystal is itself among the listed phases, one built by analogy with a form of Ca₃AlN₃.", "No moments survive from a start with parallel spins.", "The band gap is indirect, from the zone-boundary point k = (0.5, 0.5, 0) to a point near k = (0.25, 0.37, −0.33). The least direct gap lies at a point near k = (0.4, 0.44, −0.23). Here k is in the reciprocal axes of the conventional cell."]}, "run_times": {"relaxation_and_ground_state": ["The learned potential PET-MAD, first guess at the structure, which DFT may not use (28 atoms): 17 s on 4 vCPUs (AMD EPYC).", "r²SCAN single point, 2 runs (28 atoms): 10 s (18 k-points, spin-polarised) and 13 s (72 k-points) on 16 vCPUs (AMD EPYC).", "r²SCAN relaxation (28 atoms, 18 k-points, 6 steps): 22 s on 16 vCPUs (AMD EPYC).", "r²SCAN single point with band energies, 6 runs (28 atoms, 18 k-points): from 9 s (bands at 8 k-points) to 19 s (bands at 65 k-points) on 16 vCPUs (AMD EPYC), summing to 86 s.", "Together these used 36 vCPU-minutes."]}}